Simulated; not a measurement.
{"formula": "La3YPd12", "space_group": "P4/mmm", "property": "electric field gradients and quadrupole couplings", "method": {"name": "r²SCAN", "program": "our DFT code", "known_error": "In our tests on 74 crystals, 83 quadrupole couplings of various elements lay typically 10% from the measured ones, and within 25% four times in five, though small ones can be far off."}, "notes": ["The gradients are for atoms at rest. Vzz is the tensor's principal value of largest size. A coupling is the size of eQVzz/h, for the isotope's tabulated quadrupole moment Q (Stone, IAEA, INDC(NDS)-0833, 2021). A site's number counts its element's sites in the structure's order."], "caution": "Some of these results are doubtful; see the notes after them.", "structure": {"cell": {"a": 4.177, "c": 16.679}, "sites": [["La", "1a", 0, 0, 0], ["La", "2g", 0, 0, 0.2544], ["Y", "1b", 0, 0, 0.5], ["Pd", "1c", 0.5, 0.5, 0], ["Pd", "1d", 0.5, 0.5, 0.5], ["Pd", "2h", 0.5, 0.5, 0.2529], ["Pd", "4i", 0, 0.5, 0.1265], ["Pd", "4i", 0, 0.5, 0.3801]], "relaxed_in": "r²SCAN", "starting_structure": "a calculated one from the Alexandria database"}, "values": {"sites": {"La1": {"Vzz_1e21_V_per_m2": -0.17, "asymmetry": 0.0, "Vzz_axis": "along c", "isotope": "139La", "quadrupole_coupling_size_MHz": 0.835, "highest_NQR_line_MHz": 0.179}, "La2": {"Vzz_1e21_V_per_m2": -0.35, "asymmetry": 0.0, "Vzz_axis": "along c", "isotope": "139La", "quadrupole_coupling_size_MHz": 1.74, "highest_NQR_line_MHz": 0.373}, "Y": {"Vzz_1e21_V_per_m2": null}, "Pd1": {"Vzz_1e21_V_per_m2": -12.8, "asymmetry": 0.0, "isotope": "105Pd", "quadrupole_coupling_size_MHz": 205, "highest_NQR_line_MHz": 61.5}, "Pd2": {"Vzz_1e21_V_per_m2": -9.05, "asymmetry": 0.0, "isotope": "105Pd", "quadrupole_coupling_size_MHz": 144, "highest_NQR_line_MHz": 43.3}, "Pd3": {"Vzz_1e21_V_per_m2": -13.2, "asymmetry": 0.0, "isotope": "105Pd", "quadrupole_coupling_size_MHz": 210, "highest_NQR_line_MHz": 63.0}, "Pd4": {"Vzz_1e21_V_per_m2": -12.7, "asymmetry": 0.07, "isotope": "105Pd", "quadrupole_coupling_size_MHz": 202, "highest_NQR_line_MHz": 60.5}, "Pd5": {"Vzz_1e21_V_per_m2": -12.0, "asymmetry": 0.08, "isotope": "105Pd", "quadrupole_coupling_size_MHz": 192, "highest_NQR_line_MHz": 57.6}}}, "ground_state": {"method": "r²SCAN", "program": "our DFT code", "energy_above_hull_meV_per_atom": 1, "magnetic_order": "none"}, "notes_on_the_results": {"notes": ["In 10²¹ V/m², Vzz comes out as +0.17 (asymmetry 0.00) at Y. That isn't given as a value, since it changes much with the k-points.", "At La2, a coarser mesh of k-points changes the gradient by 16%.", "The gradient at Pd1, Pd2, Pd3, Pd4 and Pd5 is what is left of large parts that cancel. In our repeats of gradients over 0.3 × 10²¹ V/m² that passed our other checks, our DFT code's and VASP's sizes differed by over a quarter at 3 of 36 sites of Pd and 12 of 55 of Pt.", "At Pd1, Pd2, Pd3, Pd4 and Pd5, a coarser mesh of k-points may change the gradient by up to a quarter, or by 0.04 × 10²¹ V/m² where it is small."]}, "run_times": {"this_property": ["Our DFT code, r²SCAN single point with electric field gradients (16 atoms, 676 k-points): 25 s on 16 vCPUs (Intel Xeon).", "Our DFT code, r²SCAN single point with electric field gradients (16 atoms, 288 k-points): 43 s on 4 vCPUs (Intel Xeon).", "Together these used 9.5 vCPU-minutes."]}}